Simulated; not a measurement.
{"formula": "SrLa3Ni2O8", "space_group": "Amm2", "property": "effective masses", "method": {"name": "r²SCAN+U without spin–orbit coupling or phonons, as the bare bands' conductivity masses, averaged over each edge's carriers at 300 K", "program": "The DFT code and BoltzTraP2 26.3.1", "known_error": "We have no test on magnets, whose masses depend strongly on the functional and the U."}, "notes": ["A carrier's mass is the harmonic mean over directions.", "The distance to the next band is the least at one k-point, among the states within 0.1 eV of the edge.", "A density-of-states mass is that of one band with both spins which would hold as many carriers.", "The moments are held in their order, which a real crystal may have lost at 300 K. Another order, even of nearly the same energy, can halve or double a heavy mass.", "These masses can depend strongly on the U, and with the same U two codes differed by a quarter in one of our tests. Real carriers in such a crystal may hop as small polarons, which are left out.", "Coordinates of k are in the reciprocal axes of the conventional cell.", "The remaining notes are on the crystal's structure and ground state.", "In our tests on oxides of divalent Mn or Ni, the gap in r²SCAN with a U was mostly too narrow, by up to 1.8 eV.", "r²SCAN+U can choose the wrong magnetic order, or give one to a crystal that really has none."], "caution": "Some of these results are doubtful; see the notes after them.", "structure": {"cell": {"a": 5.407, "b": 5.395, "c": 12.693}, "sites": [["Sr", "2a", 0, 0, 0], ["La", "2a", 0, 0, 0.2788], ["La", "2b", 0.5, 0, 0.5038], ["La", "2b", 0.5, 0, 0.7817], ["Ni", "2a", 0, 0, 0.6381], ["Ni", "2b", 0.5, 0, 0.1363], ["O", "2a", 0, 0, 0.4677], ["O", "2a", 0, 0, 0.8055], ["O", "2b", 0.5, 0, 0.3199], ["O", "2b", 0.5, 0, 0.9667], ["O", "8f", 0.2581, 0.2473, 0.1441]], "relaxed_in": "r²SCAN+U (U = 2.4 eV on Ni)", "starting_structure": "a calculated one from the Alexandria database"}, "values": {"electron_mass_mₑ": 1.6, "electron_masses_by_direction_mₑ": {"along b": 0.82, "along a": 1.7, "along c": 11}, "electron_density_of_states_mass_mₑ": 3.0, "effective_density_of_conduction_states_at_300_K_per_cm3": 1.3e+20, "conduction_bottom_at": "near k = (0.5, 0.33, 0)", "distance_to_the_next_conduction_band_of_its_spin_eV": 3.16, "distance_to_the_conduction_bottom_of_the_other_spin_eV": 1.46, "hole_mass_mₑ": 0.7, "hole_masses_by_direction_mₑ": {"along b": 0.28, "along a": 2.0, "along c": 4.2}, "hole_density_of_states_mass_mₑ": 2.3, "effective_density_of_valence_states_at_300_K_per_cm3": 8.9e+19, "valence_top_at": "zone-boundary point k = (0, 0.5, 0.5)", "distance_to_the_next_valence_band_of_its_spin_eV": 0.18, "distance_to_the_valence_top_of_the_other_spin_eV": 0.78}, "ground_state": {"method": "r²SCAN+U", "program": "dft", "energy_above_hull_meV_per_atom": 0, "magnetic_order": "ferromagnetic", "kind_of_order_is_decided_in_this_method": false}, "notes_on_the_results": {"notes": ["HSE06 puts the conduction bottom at zone-boundary point k = (0.5, 0.5, 0.5), so the electrons' masses may differ from these.", "The gap of these bands, 0.58 eV, is well under HSE06's, 1.38, but HSE06 can overstate the gaps of such compounds, so either may be the nearer.", "The real crystal may be a metal, without these band edges.", "The remaining notes are on the crystal's structure and ground state.", "The magnetic order is undecided, since the lowest states are too close to rank with confidence."]}, "run_times": {"this_property": ["r²SCAN+U single point with band energies, 7 runs (14 atoms, 288 k-points, spin-polarised): from 29 s (bands at 1 k-point) to 74 s (bands at 320 k-points) on 16 vCPUs (AMD EPYC), summing to 6.1 min.", "BoltzTraP2, band interpolation and Boltzmann transport (14 atoms, 3 bands, 816 irreducible k-points): 28 s on 4 vCPUs (Intel Xeon).", "Together these used 99 vCPU-minutes."]}}